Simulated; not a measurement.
{"formula": "BaFe2Si2O7", "space_group": "P2_1/c", "property": "magnetic ground state among collinear orders", "method": {"name": "r²SCAN+U (U = 2.5 eV on Fe)", "program": "dft", "known_error": "On oxides and halides with a U in our tests, it told rightly whether a magnet has a net moment or is an antiferromagnet in 158 of 184, missed measured ordered moments by 0.3 μB on average, and gave an order to 10 of 11 that really have none. Its competing phases and elements may have used any of our builds. Put on one zero, their energies agreed within 0.13 meV per atom in nine of ten, but about one magnetic run in fifty ended in another state."}, "notes": ["The moments are spins alone, and a site's is that within a sphere whose radius is about 0.4 of its atom's shortest bond.", "A label such as Fe1 counts that element's sites, in the structure's order.", "In our tests on oxides, the gap in r²SCAN with a U missed measured ones by 0.5 eV on average, and was about as often too wide as too narrow."], "caution": "Some of these results are doubtful; see the notes after them.", "values": {"magnetic_order": "ferrimagnetic", "kind_of_order_is_decided_in_this_method": true, "net_moment_μB_per_formula_unit": 0.0, "site_moments_μB": {"Fe1": 3.38, "Fe2": -3.37, "O3": -0.04, "O4": -0.03, "O5": 0.05}, "list_of_orders": [{"order": "spins opposed in none of the Fe1–Fe1 pairs at 3.26 Å, all of the Fe1–Fe2 pairs at 3.31 Å and all of the Fe1–Fe1 pairs at 6.11 Å", "energy_meV_per_magnetic_atom": -10.5}, {"order": "the ground state's order (spins opposed in none of the Fe1–Fe1 pairs at 3.26 Å, all of the Fe1–Fe2 pairs at 3.31 Å and none of the Fe1–Fe1 pairs at 6.11 Å)", "energy_meV_per_magnetic_atom": -10.3}, {"order": "spins opposed in all of the Fe1–Fe1 pairs at 3.26 Å, all of the Fe1–Fe2 pairs at 3.31 Å and all of the Fe1–Fe1 pairs at 6.11 Å", "energy_meV_per_magnetic_atom": -9.0}, {"order": "parallel spins", "energy_meV_per_magnetic_atom": 0}]}, "structure": {"cell": {"a": 7.519, "b": 13.752, "c": 7.115, "beta": 118.43}, "sites": [["Ba", "4e", 0.0135, 0.1446, 0.207], ["Fe", "4e", 0.461, 0.0038, 0.2067], ["Fe", "4e", 0.4961, 0.7433, 0.3046], ["Si", "4e", 0.2235, 0.1076, 0.7967], ["Si", "4e", 0.2219, 0.6161, 0.8794], ["O", "4e", 0.0103, 0.6213, 0.9015], ["O", "4e", 0.2187, 0.5163, 0.7616], ["O", "4e", 0.2237, 0.7107, 0.7421], ["O", "4e", 0.2452, 0.1848, 0.9789], ["O", "4e", 0.2733, -0.0034, 0.8851], ["O", "4e", 0.3739, 0.1283, 0.6954], ["O", "4e", 0.4114, 0.6229, 0.1195]], "relaxed_in": "r²SCAN+U (U = 2.5 eV on Fe)", "starting_structure": "a calculated one from the Materials Project"}, "ground_state": {"method": "r²SCAN+U", "program": "dft", "energy_above_hull_meV_per_atom": 0}, "notes_on_the_results": {"notes": ["By their coarse meshes of k-points, the list's energies can be several meV off.", "Its opposed Fe moments are equal, as in an antiferromagnet, and it counts as ferrimagnetic only because no symmetry relates their sites. Spins are parallel out to 3.26 Å, and opposed in all of the Fe1–Fe2 pairs at 3.31 Å and in none of the Fe2–Fe2 pairs at 3.56 Å.", "No state is clearly lower than this one, of those found from 54 collinear starts. The list's distances and energies, per Fe, are from rougher runs with fewer k-points, on the structure relaxed from parallel spins. With the full k-points, and relaxed only where that promised a gain, this state lies 10.3 meV per Fe below parallel spins. Relaxing this order promised next to no gain, so its structure is the one to which the parallel start relaxed. The list leaves out further states, from −9.0 up.", "The electrons with a U may settle in several states, and this is the lowest that a search found in this cell."]}}